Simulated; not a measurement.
{"formula": "PbNb2O6", "space_group": "R3", "property": "electric field gradients and quadrupole couplings", "method": {"name": "r²SCAN", "program": "dft", "known_error": "In our tests on 74 crystals, 83 quadrupole couplings of various elements lay typically 10% from the measured ones, and within 25% four times in five, though small ones can be far off."}, "notes": ["The gradients are for atoms at rest. Vzz is the tensor's principal value of largest size. A coupling is the size of eQVzz/h, for the isotope's tabulated quadrupole moment Q (Stone, IAEA, INDC(NDS)-0833, 2021). A site's number counts its element's sites in the structure's order.", "Spin–orbit coupling is left out, which can move the gradients at and beside Pb. In our tests it moved some heavy elements' by next to nothing, and Bi's in Bi₂Se₃ by over half.", "We haven't compared a gradient at Pb1, Pb2 and Pb3 with measurement, so the known error doesn't cover it.", "The remaining notes are on the crystal's structure and ground state.", "The crystal's structure is within 0.1 Å of space group R-3.", "In a wide-gap oxide of Ti, V, Nb, Ta, Mo or W, the gap in r²SCAN is typically 0 to 15% below the measured edge of absorption, by our tests."], "caution": "Some of these results are doubtful; see the notes after them.", "values": {"sites": {"Pb1": {"Vzz_1e21_V_per_m2": -33.9, "asymmetry": 0.0}, "Pb2": {"Vzz_1e21_V_per_m2": -10.3, "asymmetry": 0.0}, "Pb3": {"Vzz_1e21_V_per_m2": -33.3, "asymmetry": 0.0}, "Nb1": {"Vzz_1e21_V_per_m2": 2.21, "asymmetry": 0.84, "Vzz_axis": "at 72° to its shortest bond (to O)", "isotope": "93Nb", "quadrupole_coupling_size_MHz": 17.1, "highest_NQR_line_MHz": 2.68}, "Nb2": {"Vzz_1e21_V_per_m2": 2.17, "asymmetry": 0.88, "Vzz_axis": "at 72° to its shortest bond (to O)", "isotope": "93Nb", "quadrupole_coupling_size_MHz": 16.8, "highest_NQR_line_MHz": 2.62}, "O1": {"Vzz_1e21_V_per_m2": -1.16, "asymmetry": 0.92, "isotope": "17O", "quadrupole_coupling_size_MHz": 0.721, "highest_NQR_line_MHz": 0.193}, "O2": {"Vzz_1e21_V_per_m2": -2.2, "asymmetry": 0.34, "isotope": "17O", "quadrupole_coupling_size_MHz": 1.36, "highest_NQR_line_MHz": 0.4}, "O3": {"Vzz_1e21_V_per_m2": 1.18, "asymmetry": 0.98, "isotope": "17O", "quadrupole_coupling_size_MHz": 0.731, "highest_NQR_line_MHz": 0.194}, "O4": {"Vzz_1e21_V_per_m2": 3.7, "asymmetry": 0.5, "isotope": "17O", "quadrupole_coupling_size_MHz": 2.29, "highest_NQR_line_MHz": 0.658}, "O5": {"Vzz_1e21_V_per_m2": -2.19, "asymmetry": 0.33, "isotope": "17O", "quadrupole_coupling_size_MHz": 1.35, "highest_NQR_line_MHz": 0.398}, "O6": {"Vzz_1e21_V_per_m2": 3.85, "asymmetry": 0.55, "isotope": "17O", "quadrupole_coupling_size_MHz": 2.38, "highest_NQR_line_MHz": 0.678}}}, "structure": {"cell": {"a": 10.515, "c": 11.62}, "sites": [["Pb", "3a", 0, 0, 0], ["Pb", "3a", 0, 0, 0.3177], ["Pb", "3a", 0, 0, 0.6392], ["Nb", "9b", 0.0043, 0.6526, 0.838], ["Nb", "9b", 0.0186, 0.3377, 0.1352], ["O", "9b", 0.0017, 0.2806, 0.3173], ["O", "9b", 0.0283, 0.5143, 0.4545], ["O", "9b", 0.0546, 0.669, 0.9892], ["O", "9b", 0.0951, 0.1908, 0.1304], ["O", "9b", 0.1808, 0.362, 0.5184], ["O", "9b", 0.1917, 0.0962, 0.5099]], "relaxed_in": "r²SCAN", "starting_structure": "a calculated one from the Materials Project"}, "ground_state": {"method": "r²SCAN", "program": "dft", "energy_above_hull_meV_per_atom": 0, "magnetic_order": "none"}, "notes_on_the_results": {"notes": ["By Löwdin's projections, Nb1's d orbitals hold 3.02 electrons, and dxy + dx²−y² − (dxz + dyz)/2 − dz² is +0.04, with z along the axis of Vzz; Nb2's d orbitals hold 3.02 electrons, and dxy + dx²−y² − (dxz + dyz)/2 − dz² is +0.04, with z along the axis of Vzz. These counts move charge from anions to cations, so they compare only between sites with like neighbours, and to about 0.03 electron. A positive imbalance makes Vzz more positive, but uneven p orbitals, which aren't counted, often outweigh it.", "Where the asymmetry is near 1, Vzz's sign and axis say little."]}, "run_times": {"this_property": ["r²SCAN single point with electric field gradients (27 atoms, 5×5×5 k-mesh): 16 s on 16 vCPUs (AMD EPYC).", "r²SCAN single point (27 atoms, 5×5×5 k-mesh): 23 s on 16 vCPUs (AMD EPYC).", "Together these used 10 vCPU-minutes."]}}